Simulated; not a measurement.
{"formula": "YScMgIn", "space_group": "F-43m", "property": "relaxed structure and formation energy", "method": {"name": "r²SCAN", "program": "dft", "known_error": "On alloys and other crystals with few anions or none in our tests, it missed measured formation enthalpies by 0.05 eV per atom and volumes by 1.5% on average. Its competing phases and elements may have used any of our builds. Put on one zero, their energies agreed within 0.13 meV per atom in nine of ten, but about one magnetic run in fifty ended in another state."}, "notes": ["A learned potential took the relaxation's first steps, and DFT finished it. No distortion of lower symmetry was looked for, except any that an order of spins or orbitals brings, so the crystal may be unstable against one.", "The hull is built from a list of measured and predicted phases of these elements, in the same method. Most of those were relaxed by a learned potential and then loosely by DFT, which in a few left the potential's cell as it was.", "In our tests the cohesive energies of 22 transition metals missed by 0.4 eV per atom on average, and a compound carries its elements' errors in proportion.", "The states at the Fermi level are averaged over about 0.1 eV.", "Our list of phases has no other structure of this formula, so none was compared."], "caution": "Some of these results are doubtful; see the notes after them.", "values": {"formation_energy_eV_per_atom": -0.375, "energy_above_hull_meV_per_atom": 33, "cohesive_energy_eV_per_atom": 3.44, "band_gap_eV": 0.0, "states_at_fermi_level_per_eV_per_atom": 0.67, "unenhanced_sommerfeld_coefficient_mJ_per_K2_per_mol_of_atoms": 1.57, "density_g_per_cm3": 4.63, "volume_Å3_per_atom": 24.46, "magnetic_order": "antiferromagnetic", "kind_of_order_is_decided_in_this_method": false, "net_moment_μB_per_formula_unit": 0.0, "dimensions_of_bonding": 3, "is_polar": false, "nearest_neighbours_Å": {"Sc–Mg": 3.17, "Y–In": 3.17, "Y–Mg": 3.17}, "neighbours": {"Y": "4 In at 3.17 Å, 4 Mg at 3.17 Å and 6 Sc at 3.66 Å", "Sc": "4 Mg at 3.17 Å, 4 In at 3.17 Å and 6 Y at 3.66 Å", "Mg": "4 Y at 3.17 Å, 4 Sc at 3.17 Å and 6 In at 3.66 Å", "In": "4 Y at 3.17 Å, 4 Sc at 3.17 Å and 6 Mg at 3.66 Å"}, "lowest_mixture_of_other_formulas": [{"formula": "YMgIn", "space_group": "P-62m", "share_of_atoms": 0.438, "formation_energy_eV_per_atom": -0.524, "structure_is_from": "the Materials Project"}, {"formula": "Sc3In", "space_group": "P6_3/mmc", "share_of_atoms": 0.333, "formation_energy_eV_per_atom": -0.382, "structure_is_from": "the Materials Project"}, {"formula": "Y4Mg3In", "space_group": "R-3m", "share_of_atoms": 0.167, "formation_energy_eV_per_atom": -0.269, "structure_is_from": "Alexandria"}, {"formula": "YMg2", "space_group": "P6_3/mmc", "share_of_atoms": 0.062, "formation_energy_eV_per_atom": -0.108, "structure_is_from": "the Materials Project"}], "energy_above_that_mixture_meV_per_atom": 33}, "structure": {"cell": {"a": 7.315}, "sites": [["Y", "4a", 0, 0, 0], ["Sc", "4b", 0.5, 0.5, 0.5], ["Mg", "4c", 0.25, 0.25, 0.25], ["In", "4d", 0.75, 0.75, 0.75]], "relaxed_in": "r²SCAN", "before_relaxation": {"source": "a calculated one from the Alexandria database", "space_group": "F-43m", "cell": {"a": 7.319}, "sites": [["Y", "4a", 0, 0, 0], ["Sc", "4b", 0.5, 0.5, 0.5], ["Mg", "4c", 0.25, 0.25, 0.25], ["In", "4d", 0.75, 0.75, 0.75]]}}, "notes_on_the_results": {"notes": ["The formation energy is relative to hcp Y (ferromagnetic in r²SCAN, unlike the real metal; the moments lower that metal by about 40 meV per Y atom), hcp Sc (ferromagnetic in r²SCAN, unlike the real metal; the moments lower that metal by about 40 meV per Sc atom), hcp Mg and tetragonal In.", "The magnetic order is undecided, since the lowest states are too close to rank with confidence. DFT often gives a metal weak moments that the real one lacks, so this one's may not be real.", "In its magnetic order, a distortion strains the crystal by up to 1.0%, which is averaged out in the structure that is given."]}, "run_times": {"relaxation_and_ground_state": ["The learned potential PET-MAD, first guess at the structure, which DFT may not use (4 atoms): 12 s on 4 vCPUs (AMD EPYC).", "r²SCAN single point, 10 runs: from 5 s (4 atoms, 7×7×7 k-mesh, light settings) to 23 s (8 atoms, 216 k-points, spin-polarised, light settings) on 4 vCPUs (AMD EPYC), summing to 2.0 min.", "r²SCAN single point (8 atoms, 1,372 k-points, spin-polarised): 27 s on 16 vCPUs (AMD EPYC).", "r²SCAN relaxation, 2 runs (4 atoms, 4 steps): 8 s (7×7×7 k-mesh) and 18 s (13×13×13 k-mesh) on 4 vCPUs (AMD EPYC).", "r²SCAN relaxation, 4 runs (4 steps): from 13 s (4 atoms, 14×14×14 k-mesh) to 44 s (8 atoms, 1,372 k-points, spin-polarised) on 16 vCPUs, summing to 88 s.", "r²SCAN single point with band energies (8 atoms, 1,372 k-points, bands at 123 k-points, spin-polarised): 26 s on 16 vCPUs (AMD EPYC).", "Together these used 48 vCPU-minutes."]}}